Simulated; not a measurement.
{"series": "on bare Al(111): TiCl₄ loses one Cl after another, the first as it arrives from the gas", "what_changes": "the number of ligands already lost", "about": "These values are gathered from the members' own records, and the series may have further members that aren't given here. A pair of members is compared in the methods that have both. The methods disagree on it if two put it in opposite orders, each by more than any stated margin, and it's otherwise too close to tell if one is within that margin. Signs are counted likewise. A percentage is null where the mean size is within the margin. Agreement between methods doesn't show that they're right.", "quantities": [{"quantity": "the barrier from the lowest earlier minimum on the surface to the saddle, in eV", "methods_and_checks": [{"for": ["0"], "about": "Plane-wave PAW DFT on slabs in the DFT code, with no zero-point terms. A learned potential proposed the structures, r²SCAN+rVV10 converged them, and any other method is a single point on those. This sort of step missed our check against measurements. Against 10 barriers from the gas to the dissociation of H₂, CH₄ and NH₃ on elemental metals, derived from experiments, r²SCAN+rVV10 was off by 0.34 eV on average (55% of their mean size), and too low in 9. Of 24 differences over 0.3 eV between those cases, r²SCAN+rVV10 had the right sign in 24, and was off by 0.26 eV (35%) on average. Most of the references are for a rigid face, where ours relaxes. That of H₂ on Ru is on the way in from the gas, where ours is a later saddle. No precursor was checked. RPBE has no dispersion term, so can put a state that dispersion binds, as it does a large adsorbed molecule, far too high. The methods' agreement is therefore also counted without it."}, {"for": ["1"], "about": "Plane-wave PAW DFT on slabs in the DFT code, with no zero-point terms. A learned potential proposed the structures, r²SCAN+rVV10 converged them, and any other method is a single point on those. This sort of step hasn't been checked against measurements. Where 17 of our saddles' energies from the gas were set against experiments, mostly for small molecules on silicon and metals, r²SCAN+rVV10 was off by 0.38 eV on average (70% of their mean size), and too low in 16. On the same structures the error was 0.30 eV (55%) in rev-vdW-DF2, 0.28 eV (51%) in RPBE. RPBE has no dispersion term, so can put a state that dispersion binds, as it does a large adsorbed molecule, far too high. The methods' agreement is therefore also counted without it."}], "members": [{"member": "0", "note": "Its own record lists a doubt.", "r²SCAN+rVV10": 0.24, "rev-vdW-DF2": 0.18, "RPBE": 0.15}, {"member": "1", "note": "Its own record lists a doubt.", "r²SCAN+rVV10": 0.52, "rev-vdW-DF2": 0.52, "RPBE": 0.48}], "agreement": {"margin": 0.03, "all methods but RPBE": {"on_each_member's_sign": {"agree": 2, "disagree": 0}, "on_each_pair's_order": {"agree": 1, "disagree": 0}}, "all methods": {"on_each_member's_sign": {"agree": 2, "disagree": 0}, "on_each_pair's_order": {"agree": 1, "disagree": 0}}, "rev-vdW-DF2 against r²SCAN+rVV10": {"on_each_member's_sign": {"agree": 2, "disagree": 0}, "on_each_pair's_order": {"agree": 1, "disagree": 0}, "mean_difference": -0.03, "mean_absolute_difference_as_percent_of_the_mean_size": 7.9, "mean_absolute_difference_in_changes_between_members_as_percent_of_their_mean_size": 21.4}, "RPBE against r²SCAN+rVV10": {"on_each_member's_sign": {"agree": 2, "disagree": 0}, "on_each_pair's_order": {"agree": 1, "disagree": 0}, "mean_difference": -0.065, "mean_absolute_difference_as_percent_of_the_mean_size": 17.1, "mean_absolute_difference_in_changes_between_members_as_percent_of_their_mean_size": 17.9}}}, {"quantity": "the largest rise on the whole way from the reactants to the products, any desorption included, in eV", "methods_and_checks": [{"for": ["0"], "about": "Plane-wave PAW DFT on slabs in the DFT code, with no zero-point terms. A learned potential proposed the structures, r²SCAN+rVV10 converged them, and any other method is a single point on those. This sort of step missed our check against measurements. Against 10 barriers from the gas to the dissociation of H₂, CH₄ and NH₃ on elemental metals, derived from experiments, r²SCAN+rVV10 was off by 0.34 eV on average (55% of their mean size), and too low in 9. Of 24 differences over 0.3 eV between those cases, r²SCAN+rVV10 had the right sign in 24, and was off by 0.26 eV (35%) on average. Most of the references are for a rigid face, where ours relaxes. That of H₂ on Ru is on the way in from the gas, where ours is a later saddle. No precursor was checked. RPBE has no dispersion term, so can put a state that dispersion binds, as it does a large adsorbed molecule, far too high. The methods' agreement is therefore also counted without it."}, {"for": ["1"], "about": "Plane-wave PAW DFT on slabs in the DFT code, with no zero-point terms. A learned potential proposed the structures, r²SCAN+rVV10 converged them, and any other method is a single point on those. This sort of step hasn't been checked against measurements. Where 17 of our saddles' energies from the gas were set against experiments, mostly for small molecules on silicon and metals, r²SCAN+rVV10 was off by 0.38 eV on average (70% of their mean size), and too low in 16. On the same structures the error was 0.30 eV (55%) in rev-vdW-DF2, 0.28 eV (51%) in RPBE. RPBE has no dispersion term, so can put a state that dispersion binds, as it does a large adsorbed molecule, far too high. The methods' agreement is therefore also counted without it."}], "members": [{"member": "0", "note": "Its own record lists a doubt.", "r²SCAN+rVV10": 0.24, "rev-vdW-DF2": 0.18, "RPBE": 0.24}, {"member": "1", "note": "Its own record lists a doubt.", "r²SCAN+rVV10": 0.52, "rev-vdW-DF2": 0.52, "RPBE": 0.48}], "agreement": {"margin": 0.03, "all methods but RPBE": {"on_each_member's_sign": {"agree": 2, "disagree": 0}, "on_each_pair's_order": {"agree": 1, "disagree": 0}}, "all methods": {"on_each_member's_sign": {"agree": 2, "disagree": 0}, "on_each_pair's_order": {"agree": 1, "disagree": 0}}, "rev-vdW-DF2 against r²SCAN+rVV10": {"on_each_member's_sign": {"agree": 2, "disagree": 0}, "on_each_pair's_order": {"agree": 1, "disagree": 0}, "mean_difference": -0.03, "mean_absolute_difference_as_percent_of_the_mean_size": 7.9, "mean_absolute_difference_in_changes_between_members_as_percent_of_their_mean_size": 21.4}, "RPBE against r²SCAN+rVV10": {"on_each_member's_sign": {"agree": 2, "disagree": 0}, "on_each_pair's_order": {"agree": 1, "disagree": 0}, "mean_difference": -0.02, "mean_absolute_difference_as_percent_of_the_mean_size": 5.3, "mean_absolute_difference_in_changes_between_members_as_percent_of_their_mean_size": 14.3}}}, {"quantity": "the reaction energy, in eV", "methods_and_checks": [{"for": ["0"], "about": "Plane-wave PAW DFT on slabs in the DFT code, with no zero-point terms. A learned potential proposed the structures, r²SCAN+rVV10 converged them, and any other method is a single point on those. This sort of step missed our check against measurements. Against 10 barriers from the gas to the dissociation of H₂, CH₄ and NH₃ on elemental metals, derived from experiments, r²SCAN+rVV10 was off by 0.34 eV on average (55% of their mean size), and too low in 9. Of 24 differences over 0.3 eV between those cases, r²SCAN+rVV10 had the right sign in 24, and was off by 0.26 eV (35%) on average. Most of the references are for a rigid face, where ours relaxes. That of H₂ on Ru is on the way in from the gas, where ours is a later saddle. No precursor was checked. RPBE has no dispersion term, so can put a state that dispersion binds, as it does a large adsorbed molecule, far too high. The methods' agreement is therefore also counted without it."}, {"for": ["1"], "about": "Plane-wave PAW DFT on slabs in the DFT code, with no zero-point terms. A learned potential proposed the structures, r²SCAN+rVV10 converged them, and any other method is a single point on those. This sort of step hasn't been checked against measurements. Where 17 of our saddles' energies from the gas were set against experiments, mostly for small molecules on silicon and metals, r²SCAN+rVV10 was off by 0.38 eV on average (70% of their mean size), and too low in 16. On the same structures the error was 0.30 eV (55%) in rev-vdW-DF2, 0.28 eV (51%) in RPBE. RPBE has no dispersion term, so can put a state that dispersion binds, as it does a large adsorbed molecule, far too high. The methods' agreement is therefore also counted without it."}], "members": [{"member": "0", "note": "Its own record lists a doubt.", "r²SCAN+rVV10": -0.96, "rev-vdW-DF2": -1.04, "RPBE": 0.11}, {"member": "1", "note": "Its own record lists a doubt.", "r²SCAN+rVV10": 0.47, "rev-vdW-DF2": 0.52, "RPBE": 0.4}], "agreement": {"margin": 0.03, "all methods but RPBE": {"on_each_member's_sign": {"agree": 2, "disagree": 0}, "on_each_pair's_order": {"agree": 1, "disagree": 0}}, "all methods": {"on_each_member's_sign": {"agree": 1, "disagree": 1}, "on_each_pair's_order": {"agree": 1, "disagree": 0}}, "rev-vdW-DF2 against r²SCAN+rVV10": {"on_each_member's_sign": {"agree": 2, "disagree": 0}, "on_each_pair's_order": {"agree": 1, "disagree": 0}, "mean_difference": -0.015, "mean_absolute_difference_as_percent_of_the_mean_size": 9.1, "mean_absolute_difference_in_changes_between_members_as_percent_of_their_mean_size": 9.1}, "RPBE against r²SCAN+rVV10": {"on_each_member's_sign": {"agree": 1, "disagree": 1}, "on_each_pair's_order": {"agree": 1, "disagree": 0}, "mean_difference": 0.5, "mean_absolute_difference_as_percent_of_the_mean_size": 79.7, "mean_absolute_difference_in_changes_between_members_as_percent_of_their_mean_size": 79.7}}}]}